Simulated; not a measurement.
{"molecule": "SCl", "what": "The cross section and rate for the ionisation of sulfur monochloride by electrons, with its polarisability, in the gas", "formula": "ClS", "about": "Each species is calculated as one molecule in vacuum, in its lowest form found. Molecules are chosen to fill series, and some have never been made.", "series": ["The ions of MCl, in the gas", "The ions of SX, in the gas", "The ions of SOₙCl, in the gas", "The ions of SFₙCl, in the gas", "The ions of SClₙ, in the gas"], "method": {"structure": "The lowest form found of the neutral, a doublet, from starts that the learned potential OrbMol-v2 proposed. It was relaxed in ωB97X-D3(BJ), in PySCF.", "cross_section": "The binary-encounter-Bethe (BEB) model of Kim and Rudd (Phys. Rev. A 50, 3954), a formula with no fitted constant, on the binding and kinetic energies of Hartree–Fock orbitals from PySCF 2.15.1. Those are in def2-TZVP. The level with the largest share (95%) of the orbital that ωB97X-D3(BJ)'s ion lacks is moved to ωB97M-V's vertical ionisation energy, as is any that lies above that, and the others keep Hartree–Fock's energies, which are often too deep. The rates depend strongly on those levels, so they're rougher than the peak. It's the total over all the ions that a collision gives, but leaves out excitation followed by autoionisation. Orbitals of like energies are listed together. Atoms beyond Ne have that basis uncontracted, and SBKJC core potentials, after Huo and Kim (Chem. Phys. Lett. 319, 576). Ionisation from those cores is left out.", "on_G₀W₀'s_levels": "The same sum, on ωB97X-D3(BJ)'s orbitals in that basis, with their binding energies from PySCF's G₀W₀ (density-fitted, by analytic continuation), and with no level moved. Each estimates a band of the photoelectron spectrum, without spin–orbit coupling, though beyond about 20 eV a real band often breaks up into satellites. Levels that DFT puts deeper than 40 eV only keep DFT's energies, and are marked so. A level's make-up is Löwdin's, in the free atoms' orbitals. Each spin has levels of its own, which only roughly stand for the ion's multiplets.", "dipole_and_polarisability": "ωB97M-V without its VV10 term, in PySCF, with all electrons in x2c-TZVPPall and diffuse functions. The polarisability is the electronic part alone, from the dipole in small static fields."}, "checks_against_measurements": ["On 13 measured peak cross sections of main-group molecules (etchants, CO2 and halides of Si, Ga, Ge and Sn), BEB on Hartree–Fock's levels is off by a mean of 1.54 Å² (20.6%), and it misses the limits that were set beforehand (20% in values, 50% in their differences, and 85% of those with the right sign). Its mean signed error is -9.8%, and its largest is 3.71 Å². Its differences between related molecules are 38% off, and 10 of the 11 that are clearly not zero have the right sign. On those 13, BEB on G₀W₀'s levels is off by 22.7%, and misses the limits too. On 7 more (alcohols, oxides of nitrogen and C2H2), which are too few to judge, the two are off by 12.5% and 20.6%, or 16.1% and 19.5% with a rough value for SiMe4.", "The rates, and the cross sections away from the peak, aren't checked.", "On 240 measured photoelectron bands up to 20 eV, of 50 small closed-shell molecules with no metal (matched in order), G₀W₀ is off by a mean of 0.24 eV (1.6%) and at most 1.0 eV, which passes the limit of 3% that was set beforehand. On 58 measured first bands of closed shells, many with heavy atoms, G₀W₀ is off by a mean of 0.15 eV (1.3%) and at most 0.5 eV, which passes the limit of 3% that was set beforehand. Radicals' aren't checked.", "On 16 measured polarisabilities (of hydrides, halides, three metallocenes and OsO4), ωB97M-V is off by a mean of 0.31 Å³ (3.6%), which passes the limit of 6% that was set beforehand, as do its trends. It had no case like this one, so this counts as unchecked."], "vertical_ionisation_energy_eV": {"ωB97M-V": 9.7, "PBE0-D3(BJ)": 9.65, "r²SCAN-D4": 9.54, "B2GP-PLYP-D3(BJ)": 9.61, "CCSD(T)": 9.68}, "Hartree–Fock_orbitals_[binding_eV,kinetic_eV,electrons]": [[10.0, 22.2, 1, "moved to the ionisation energy"], [10.4, 22.7, 1], [11.8, 24.2, 1], [13.6, 21.8, 1], [14.6, 20.9, 2], [14.9, 22.3, 1], [15.4, 22.9, 1], [15.5, 20.2, 1], [22.9, 15.3, 1], [25.2, 15.5, 1], [31.8, 13.2, 2]], "BEB_cross_section_Å²": {"10 eV": 0.0254, "12 eV": 0.338, "15 eV": 1.03, "20 eV": 2.66, "30 eV": 4.75, "50 eV": 6.33, "70 eV": 6.54, "100 eV": 6.21, "200 eV": 4.73, "500 eV": 2.68, "1000 eV": 1.6}, "its_peak": {"eV": 67, "Å²": 6.55}, "BEB_rate_coefficient_for_Maxwellian_electrons_m³_per_s": {"kT = 2 eV": {"value": 1.8e-16, "with_the_methods'_highest_and_lowest_ionisation_energies": [1.8e-16, 1.9e-16]}, "kT = 3 eV": {"value": 1.5e-15, "with_the_methods'_highest_and_lowest_ionisation_energies": [1.5e-15, 1.5e-15]}, "kT = 5 eV": {"value": 9.5e-15, "with_the_methods'_highest_and_lowest_ionisation_energies": [9.5e-15, 9.6e-15]}, "kT = 10 eV": {"value": 4.8e-14, "with_the_methods'_highest_and_lowest_ionisation_energies": [4.8e-14, 4.9e-14]}}, "on_G₀W₀'s_levels": {"G₀W₀_levels_[binding_eV,kinetic_eV,electrons,make-up]": [[9.7, 22.4, 1, "76% S 3p, 24% Cl 3p"], [10.1, 22.8, 1, "73% S 3p, 26% Cl 3p"], [11.0, 23.8, 1, "65% S 3p, 35% Cl 3p"], [13.2, 21.5, 1, "84% Cl 3p"], [13.8, 21.1, 2, "74% Cl 3p, 25% S 3p"], [14.3, 20.7, 1, "65% Cl 3p, 34% S 3p"], [14.7, 22.5, 1, "46% Cl 3p, 35% S 3p"], [15.1, 22.9, 1, "49% Cl 3p, 35% S 3p"], [21.0, 15.6, 1, "62% S 3s, 21% Cl 3s"], [22.0, 15.6, 1, "62% S 3s, 24% Cl 3s"], [27.5, 13.4, 2, "68% Cl 3s, 20% S 3s"]], "BEB_cross_section_Å²": {"10 eV": 0.0261, "12 eV": 0.425, "15 eV": 1.26, "20 eV": 3.04, "30 eV": 5.31, "50 eV": 6.96, "70 eV": 7.14, "100 eV": 6.73, "200 eV": 5.08, "500 eV": 2.86, "1000 eV": 1.7}, "its_peak": {"eV": 64, "Å²": 7.15}, "BEB_rate_coefficient_for_Maxwellian_electrons_m³_per_s": {"kT = 2 eV": 2.2e-16, "kT = 3 eV": 1.7e-15, "kT = 5 eV": 1.1e-14, "kT = 10 eV": 5.4e-14}, "agreement": "Its first level, at 9.69 eV, is within 1% of ωB97M-V's vertical ionisation energy without its spin–orbit shift. Its peak is 9% above that on Hartree–Fock's levels, and its rate at kT = 3 eV is 18% above theirs."}, "in_ωB97M-V": {"dipole_moment_D": 0.03, "mean_polarisability_Å³": 5.36}, "atoms_in_ωB97X-D3(BJ)_Å": "S 0.000 0.000 0.000; Cl -0.143 0.444 1.914", "run_times": ["ωB97X-D3(BJ) relaxations of a neutral species, with its vibrations, and its single points in four functionals and with spin–orbit coupling, and its ions at that structure, its Hartree–Fock orbitals and its dipole in small fields, in PySCF (2 atoms): 83 s on 4 vCPUs (AMD EPYC).", "ωB97X-D3(BJ) single points of a neutral and its cation, with the neutral's Hartree–Fock orbitals and G0W0 levels, in PySCF (2 atoms): 13 s on 4 vCPUs (AMD EPYC)."]}